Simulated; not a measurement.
{"formula": "TlPuBr6", "space_group": "R-3", "property": "effective masses", "method": {"name": "r²SCAN+rVV10 without spin–orbit coupling or phonons, as the bare bands' conductivity masses, averaged over each edge's carriers at 300 K", "program": "The DFT code and BoltzTraP2 26.3.1"}, "notes": ["A carrier's mass is the harmonic mean over directions.", "The distance to the next band is the least at one k-point, among the states within 0.1 eV of the edge.", "The masses are averaged over magnetic domains.", "The moments are held in their order, which a real crystal may have lost at 300 K. Another order, even of nearly the same energy, can halve or double a heavy mass.", "Values are capped at 50 mₑ. A heavier mass is only rough, and the interpolation's noise can make it far too light.", "In reality an actinide's 5f bands are much changed by spin–orbit coupling and by correlation, which are left out, so the figures for any edge that is made of them are only a rough guide.", "The remaining notes are on the crystal's structure and ground state.", "A partly filled 5f shell has several states in r²SCAN, and a calculation can end in one that is up to 0.1 eV per atom above the lowest, with another gap and another ranking of the magnetic orders. An order of the 5f electrons can distort a crystal far more here than it really does: in our tests it strained a cubic one by 3.5%.", "r²SCAN puts the filled 5f levels of plutonium too high and the empty ones too low, so the real gap may be much wider than r²SCAN's, as it was by 1.5 to 2 eV in our tests of three dioxides.", "r²SCAN+rVV10 can choose the wrong magnetic order, or give one to a crystal that really has none."], "caution": "Some of these results are doubtful; see the notes after them.", "structure": {"cell": {"a": 10.091, "c": 8.937}, "sites": [["Tl", "3a", 0, 0, 0], ["Pu", "3b", 0, 0, 0.5], ["Br", "18f", 0.0542, 0.2351, 0.6779]], "relaxed_in": "r²SCAN+rVV10", "starting_structure": "a calculated one from the Alexandria database"}, "values": {"electron_mass_mₑ": "over 50", "electron_masses_by_direction_mₑ": {"in the ab plane": "over 50", "along c": "over 50"}, "electron_density_of_states_mass_mₑ": 24, "effective_density_of_conduction_states_at_300_K_per_cm3": 3e+21, "distance_to_the_next_conduction_band_of_its_spin_eV": 0.05, "hole_mass_mₑ": 13, "hole_masses_by_direction_mₑ": {"in the ab plane": 14, "along c": 11}, "hole_density_of_states_mass_mₑ": 16, "effective_density_of_valence_states_at_300_K_per_cm3": 1.6e+21, "distance_to_the_next_valence_band_of_its_spin_eV": 0.0}, "ground_state": {"method": "r²SCAN+rVV10", "program": "dft", "energy_above_hull_meV_per_atom": 86, "magnetic_order": "antiferromagnetic", "kind_of_order_is_decided_in_this_method": false}, "notes_on_the_results": {"notes": ["Electrons: 280 mₑ in the ab plane and 200 along c, with a harmonic mean of 250. Their density-of-states mass, with all bands and valleys, is 24.3 mₑ. At the edge's own wavevector, the next band of its spin lies 0.22 eV higher. Among the states within 0.1 eV of the edge, that vertical distance falls to about 0.05 eV.", "The magnetic cell is twice as large as the crystal's primitive cell. That folds the bands, so the next band can be the same one, brought from another wavevector.", "A check of the slopes at some points suggests that the interpolation makes the holes about 8% too heavy.", "The remaining notes are on the crystal's structure and ground state.", "The crystal's relaxation began in space group C2/m with 8 atoms in the primitive cell, and didn't keep that symmetry, though it ended within 0.03 Å of some that it had lacked.", "The ground state's moments on plutonium are the spins alone, without the orbital moments that spin–orbit coupling brings. The real moments on plutonium, and their order, may be quite different, or they may vanish.", "The magnetic order is undecided, since the lowest states are too close to rank with confidence.", "The gap depends on the order: in r²SCAN+rVV10 and on the same k-points, another state, with a net moment of 3.0 μB per formula unit, has a gap that is 0.05 eV narrower."], "on_the_method": {"known_error": "We have no test on magnets or on bands as narrow as its electrons' and holes', whose masses depend strongly on the functional, and whose real carriers often hop as small polarons."}}, "run_times": {"this_property": ["r²SCAN+rVV10 single point with band energies, 5 runs (16 atoms, 80 k-points, spin-polarised): from 2.1 min (bands at 320 k-points) to 4.9 min (bands at 294 k-points) on 16 vCPUs, summing to 20 min.", "BoltzTraP2, band interpolation and Boltzmann transport (16 atoms, 26 bands, 372 irreducible k-points): 9 s on 4 vCPUs (AMD EPYC).", "Together these used 5.3 vCPU-hours."]}}